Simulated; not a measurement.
{"formula": "Zr2Te3", "space_group": "C2/c", "property": "orbital make-up of the electronic states", "method": {"name": "r²SCAN+rVV10, with Löwdin's projections of the states", "program": "our DFT code", "known_error": "In our tests on 61 crystals, our DFT code and VASP agreed within 0.05 eV on a centre and 1 point on a share nine times in ten, but another choice of orbitals often changes a share by 10 to 60% of itself, and typically moves a centre by 0.1 eV, or by 0.3 for an early metal's d and 0.7 for a metal's p."}, "notes": ["Our DFT code projects the states on free atoms' orbitals, made orthogonal by Löwdin's method, and our own script averages over energy, so counts and shares are approximate.", "A shell's centre is the mean energy of the middle 80% of its filled states, over all its element's atoms, and its marks are the means around their 10% and 90% points. Its count includes its share of the bonds, so a formally empty shell has one too.", "Energies are from the Fermi level, and states are counted down to −17 eV. A shell may have gaps between its marks, so its centre is a mean and needn't be a level. Weight in a distant band can pull a mark far out, and the centre too.", "Densities of states are of both spins, and are converged to about 5%, except beside narrow peaks and in dips. Those at the Fermi level are averaged over about 0.1 eV, so beside a steep edge they take in its tail.", "The rest of the states lies in shells that aren't named, such as most elements' outer s, or in no orbital, as between the atoms. Most metals' empty p shells aren't projected on, so their neighbours' counts and shares take in part of that weight.", "These states are calculated without spin–orbit coupling, which would split Te 5p."], "values": {"filled_shells": {"Zr 4d": {"electrons_per_atom": 3.1, "centre_eV": -2.98, "lower_mark_eV": null, "upper_mark_eV": -0.3}, "Te 5s": {"electrons_per_atom": 1.7, "centre_eV": -12.03, "lower_mark_eV": -12.6, "upper_mark_eV": -10.5}, "Te 5p": {"electrons_per_atom": 4.4, "centre_eV": -3.7, "lower_mark_eV": -5.3, "upper_mark_eV": -1.9}}, "states_at_the_fermi_level_per_eV_per_atom": 0.55, "mean_states_per_eV_per_atom_in_ranges_from_the_fermi_level": {"−1.5 to 0 eV": 0.3, "−0.3 to 0 eV": 0.51, "0 to 0.3 eV": 0.52, "0 to 1.5 eV": 0.91}, "shares_at_the_fermi_level_percent": {"Zr 4d": 78, "Te 5p": 17, "Te 5s": 1, "the rest": 5}, "states_at_the_fermi_level_per_eV_per_atom_of_its_element": {"Zr 4d": 1.07, "Te 5s": 0.005, "Te 5p": 0.16}}, "structure": {"cell": {"a": 7.106, "b": 12.104, "c": 6.919, "beta": 109.17}, "sites": [["Zr", "4e", 0, 0.2411, 0.25], ["Zr", "4e", 0, 0.9216, 0.25], ["Te", "4c", 0.25, 0.25, 0], ["Te", "8f", 0.2283, 0.4222, 0.4986]], "relaxed_in": "r²SCAN+rVV10", "starting_structure": "a calculated one from the Alexandria database"}, "ground_state": {"method": "r²SCAN+rVV10", "program": "our DFT code", "energy_above_hull_meV_per_atom": 91, "magnetic_order": "none"}, "notes_on_the_results": {"notes": ["Part of Zr 4d lies far down, among the s bands, which pull its lower mark down to −7.6 eV, so that isn't given as a value.", "Within 1.5 eV of the Fermi level the density of states, per eV and atom and averaged over about 0.1 eV, is highest (1.41) at the upper end of that range. Within 1.5 eV of the Fermi level it is lowest (0.14) at −1.20 eV.", "The remaining notes are on the crystal's structure and ground state.", "Another structure of this formula, one from the Materials Project in space group R-3, lies 89 meV per atom below the crystal."]}, "run_times": {"this_property": ["Our DFT code, r²SCAN+rVV10 single point with density of states (10 atoms, 6×6×6 k-mesh, 1,210-point k-mesh for the density of states): 57 s on 16 vCPUs (Intel Xeon)."]}}